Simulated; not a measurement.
{"formula": "NH4MnPO4·H2O", "space_group": "Pmn2_1", "property": "spontaneous polarisation and its reversal", "method": {"name": "r²SCAN+U+rVV10 (U = 1.7 eV on Mn), by the Berry phase along a path from a relaxed non-polar structure, at 0 K", "program": "The DFT code, with our own scripts for that structure, the path, the branch and the barrier", "known_error": "In our only test against measurement of a route that moves protons, the tilting of thiourea's molecules, the polarisation was 1.9 times the measured one, and in ice a route that passes them between molecules gave one opposite to the molecules' own dipoles."}, "notes": ["The polarisation by this route is the change from the reference, a non-polar structure halfway to the reversed crystal, on the one branch that the Berry phase follows over 11 points of a path from there to the crystal, which are interpolated and not relaxed. It is the charge that this route carries, and one that moves other atoms, or turns whole molecules, can give another size or the opposite sign.", "Protons move on this route. One that turns whole molecules or groups right over isn't tried, and may be far easier, with a polarisation of another size or the opposite sign.", "The reference was relaxed with its symmetry held, and is given with its own axes, origin and order of sites.", "The shifts of the crystal's sites run from the reference to the crystal, and are measured from the mean of the O atoms.", "The reference is the top of the path. Another route could be easier.", "The ideal field comes from the path's steepest slope of the energy against the polarisation, with the whole crystal turning over at once. Real crystals switch at far lower fields, by moving the walls between domains, if they don't break down first.", "Of three far references that were found, DFT was given only the one that a learned potential, PET-OMat, chose after relaxing each itself. No value here is the potential's.", "References were sought only in the crystal's primitive cell. An antipolar order that needs a larger cell wasn't tried, and could lie far lower, even below the crystal.", "Beside a near reference, a far one is taken for the top of the polar well only where a firm path with a low barrier leads to it.", "The remaining notes are on the crystal's structure and ground state.", "In our tests on oxides of divalent Mn or Ni, the gap in r²SCAN with a U was mostly too narrow, by up to 1.8 eV.", "r²SCAN+U+rVV10 can choose the wrong magnetic order, or give one to a crystal that really has none."], "caution": "Some of these results are doubtful; see the notes after them.", "values": {"spontaneous_polarisation_μC_per_cm2": null, "switching_barrier_upper_bound_meV_per_atom": 228, "polar_well_depth_upper_bound_meV_per_atom": 228, "ideal_switching_field_upper_bound_MV_per_cm": 103, "polarisation_by_this_route_μC_per_cm2": 80.7, "its_components_along_the_axes_μC_per_cm2": {"c": 80.7}, "quanta_between_branches_μC_per_cm2": {"c": 31.9}, "shifts_along_the_polarisation_Å": {"N": 0.36, "H1": 0.19, "H2": 0.5, "H3": 0.68, "H4": 0.38, "Mn": 0.95, "P": 0.62, "O1": 0.09, "O2": -0.3, "O3": 0.37, "O4": -0.08}, "reference_band_gap_eV": 2.96, "reference_energy_above_the_crystal_meV_per_atom": 228, "reference_structure": {"space_group": "Pmmn", "origin_choice": 2, "cell": {"a": 3.886, "b": 5.66, "c": 10.489}, "sites": [["N", "2a", 0.25, 0.25, 0.0208], ["H", "4e", 0.25, 0.107, 0.0802], ["H", "4e", 0.25, 0.611, 0.7414], ["H", "4f", 0.0396, 0.25, 0.9595], ["Mn", "2a", 0.25, 0.25, 0.5044], ["P", "2b", 0.25, 0.75, 0.2991], ["O", "2a", 0.25, 0.25, 0.6956], ["O", "2b", 0.25, 0.75, 0.1545], ["O", "2b", 0.25, 0.75, 0.7959], ["O", "4e", 0.25, 0.5286, 0.3859]]}}, "structure": {"cell": {"a": 5.701, "b": 8.806, "c": 4.826}, "sites": [["N", "2a", 0, 0.0271, 0], ["H", "2a", 0, 0.9576, 0.1754], ["H", "2a", 0, 0.9623, 0.8184], ["H", "4b", 0.1358, 0.3013, 0.566], ["H", "4b", 0.1487, 0.0929, 1.004], ["Mn", "2a", 0, 0.4753, 0.1212], ["P", "2a", 0, 0.7005, 0.5533], ["O", "2a", 0, 0.2885, 0.4448], ["O", "2a", 0, 0.6689, 0.8628], ["O", "2a", 0, 0.8728, 0.501], ["O", "4b", 0.2164, 0.6263, 0.4087]], "relaxed_in": "r²SCAN+U+rVV10 (U = 1.7 eV on Mn)", "starting_structure": "a measured one, of the deuterated compound, from the Crystallography Open Database"}, "ground_state": {"method": "r²SCAN+U+rVV10", "program": "dft", "energy_above_hull_meV_per_atom": 0, "magnetic_order": "antiferromagnetic"}, "notes_on_the_results": {"notes": ["The polarisation is given as this route's and not as the crystal's, since the route carries so little charge for its barrier that a field is unlikely to drive it.", "The path has a gap at every point that was calculated.", "The search went on to far references, which take a large shear, or a shift of over 1.2 Å for some atom or 0.56 Å as a root mean square. Their paths' values are printed only for comparison, since a real crystal may well not switch by so long a route.", "A far one, in space group P2/c, lies 220 meV per atom above the crystal. Its unrelaxed path's barrier is 303 meV per atom, and it carries 78.9 μC/cm²."]}, "run_times": {"this_property": ["r²SCAN+U+rVV10 relaxation, 6 runs (28 atoms, spin-polarised): from 9 s (40 k-points, 2 steps) to 45 s (36 k-points, 14 steps) on 16 vCPUs (AMD EPYC), summing to 2.6 min.", "r²SCAN+U+rVV10 single point with band energies, 5 runs (28 atoms, spin-polarised): from 17 s (180 k-points, bands at 7 k-points) to 35 s (162 k-points, bands at 155 k-points) on 16 vCPUs (AMD EPYC), summing to 2.1 min.", "r²SCAN+U+rVV10 single point with Berry-phase polarisation, 35 runs (28 atoms, spin-polarised): from 10 s (105 k-points) to 52 s (90 k-points) on 16 vCPUs, summing to 12 min.", "The learned potential PET-OMat, screening of polarisation-switching paths (28 atoms, 3 paths): 23 s on 4 vCPUs (Intel Xeon).", "Together these used 4.4 vCPU-hours."]}}